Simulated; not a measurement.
{"formula": "BaWO4", "space_group": "P2_1/c", "property": "point defect", "of": {"defect": "F on O's site", "site": ["O", "4e", 0.1437, 0.7515, 0.7056]}, "method": {"name": "r²SCAN supercell at one k-point, searched from several starting structures in PBEsol, relaxed in VASP, given its energies by single points in our DFT code, corrected for its size, and set against HSE06's band edges", "program": "VASP 6.6.1 for the supercells' structures, with our DFT code for their energies, our DFT code for the band edges and the permittivity, and pydefect 0.10.1 for the correction", "known_error": "Twenty donors' levels were 0.15 eV from measured ones on average, but the seven deeper than 0.1 eV were 0.4 off and the worst 1.4; formation energies were 0.5 eV off for Schottky and Frenkel pairs, nearly all in halides, and a like calculation of neutral oxygen vacancies was 0.8 eV off. All those tests but the oxygen vacancies' had VASP's energies for the supercells, and not our DFT code's. The cells weren't relaxed again in our DFT code, which would usually change the energies only slightly. A capture's relaxation and emission peak are more sensitive to that."}, "notes": ["Each charge's spin was chosen at a k-point that splits degenerate levels, and in PBEsol unless another came close there, so a higher one may be the true one. Only the nearest neighbours are listed, so longer bonds may be left out. In such a compound of W, HSE06's gap may be too wide as well as too narrow, and the levels' depths err with it. The edges' error also passes into the formation energies of charged states, and of those with a shallow or localised carrier.", "The remaining notes are on the crystal's structure and ground state.", "A real form can lie above another if it is made at high pressure or temperature. DFT can also misrank two forms, as r²SCAN puts rutile above anatase, and hcp Co above bcc.", "In a wide-gap oxide of Ti, V, Nb, Ta, Mo or W, the gap in r²SCAN is typically 0 to 15% below the measured edge of absorption, by our tests."], "caution": "Some of these results are doubtful; see the notes after them.", "structure": {"cell": {"a": 7.513, "b": 7.168, "c": 14.758, "beta": 116.23}, "sites": [["Ba", "4e", -0.0002, 0.1539, 0.1574], ["Ba", "4e", 0.4969, 0.5633, 0.8536], ["W", "4e", 0.0112, 0.1563, 0.4186], ["W", "4e", 0.4269, 0.5546, 0.5838], ["O", "4e", 0.1237, 0.0736, 0.5746], ["O", "4e", 0.1437, 0.7515, 0.7056], ["O", "4e", 0.1606, 0.1358, 0.974], ["O", "4e", 0.1779, 0.0232, 0.3875], ["O", "4e", 0.2235, 0.7264, 0.5465], ["O", "4e", 0.3797, 0.0856, 0.1718], ["O", "4e", 0.374, 0.1885, 0.83], ["O", "4e", 0.4223, 0.635, 0.4464]], "relaxed_in": "r²SCAN", "starting_structure": "a calculated one from the Materials Project"}, "values": {"host_band_gap_eV": 5.13, "stable_charges": [1, 0], "further_charges_may_be_stable": true, "transition_levels": [{"charges": "+1/0", "above_valence_band_eV": 3.94, "below_conduction_band_eV": 1.19}], "formation_energy_with_fermi_level_at_valence_band_top_eV": {"+1": -2.97, "0": 0.97}, "formation_energy_with_fermi_level_in_mid_gap_eV": -0.41, "growth_for_these_energies": {"favours_the_defect": "most", "chemical_potentials_from_elements_at_0_K_eV": {"F": -4.15, "O": -3.2}, "in_equilibrium_with": ["elemental W", "solid BaF₂ from the Materials Project", "solid BaW₃O₉ from Alexandria"]}, "unpaired_electrons": {"+1": 0, "0": 1}, "capture_of_a_carrier": {"charge_before": 0, "captures": "hole", "zero_phonon_line_eV": 3.94, "relaxation_energy_eV": 0.99, "mean_phonon_energy_meV": 72, "huang_rhys_factor": 13.7, "classical_barrier_to_nonradiative_capture_eV": 2.19, "emission_peak_if_radiative_eV": 2.95, "emission_width_at_300_K_eV": 0.67}}, "ground_state": {"method": "r²SCAN", "program": "our DFT code", "energy_above_hull_meV_per_atom": 35, "magnetic_order": "none"}, "notes_on_the_results": {"notes": ["Charges from +1 to −1 were calculated, in a supercell of 96 atoms whose images lie 10.4 Å apart. There, at one mean-value k-point, away from Γ, VASP relaxed 13 defect structures with PBEsol, and then, with r²SCAN, the best at each charge that the defect held. A relaxation stops, often at its first step in the second functional, once it is predicted to gain under 4 meV more in the first or 8 meV in the second, and that gain is counted. One that runs out of steps may have up to 50 meV left. The size correction (after Kumagai and Oba) uses a static permittivity of 13.5 to 18.4 by axis. Of three sites it is on the one that is lowest at a charge of +1, by 0.17 and 0.17 eV in PBEsol. Its other charges were started only there, and on another site its levels may differ. Of the eight sites that O has, only three were calculated.", "Aligned by the mean electrostatic potential, HSE06's valence-band top lies 0.71 eV below r²SCAN's, and its conduction-band bottom 0.41 eV above r²SCAN's, whose gap is 4.02 eV with the supercell's settings. These values leave out spin–orbit coupling, which narrows the ground state's gap by 0.06 eV. Unless it is said below, a deep level stays put while those edges move, so its depth changes by that edge's shift.", "The formation energies and levels are from single points in our DFT code with r²SCAN, at the same k-point, on the structures that VASP relaxed: the perfect cell's and the defect's at charges of +1, 0 and −1. The elements' energies are our DFT code's too, as the chemical potentials are. The structures, the spins, the orbitals that decide which states count and the relaxation that follows a capture are VASP's. So are r²SCAN's own gap and band edges above, and the energy by which the perfect crystal traps a carrier, which therefore compares only roughly with the energies here.", "At a charge of +1, it has 1 W at 2.05 Å and 2 Ba at 2.78 to 2.94 Å, where O had 1 W at 1.81 Å and 2 Ba at 2.76 to 2.92 Å. At a charge of 0, with one unpaired electron and 74% of the atoms' spin on one W, it has 1 W at 2.14 Å and 3 Ba at 2.71 to 2.87 Å, where O had 1 W at 1.81 Å and 2 Ba at 2.76 to 2.92 Å, and lies 0.3 Å off the site. At a charge of −1, with two unpaired electrons and 52% of the atoms' spin on one W, it has 1 W at 2.17 Å, 1 O at 2.64 Å and 3 Ba at 2.66 to 2.82 Å, where O had 1 W at 1.81 Å, 1 O at 2.67 Å and 2 Ba at 2.76 to 2.92 Å, and lies 0.3 Å off the site.", "At a charge of 0 the defect can capture a hole from the valence-band top, which frees 3.94 eV. The atoms then move, by 3.1 amu^½ Å in mass-weighted distance, and give 0.99 eV to phonons, so the emission peaks at 2.95 eV. Of that relaxation, 0.29 eV is the correction for the cell's size, mostly for the ions' polarisation beyond it. The motion and its forces are only those within the cell. By the forces that set off that motion, the phonons' mean energy is 72 meV, and so the Huang–Rhys factor is 14. That makes the band 0.63 eV wide at half its height in the cold, and 0.67 eV at 300 K. The two states' parabolas cross 2.2 eV up, which is the classical barrier to capture without light. Any error in HSE06's gap passes into these energies. Stiff modes rule the phonons' mean energy, so the Huang–Rhys factor is a lower bound. The hole is taken from its band's edge, though by this method it first traps itself in this crystal, by 0.72 eV, which would lower the zero-phonon line by as much. In our tests in GaN, this method's emission peaks were 0.15 to 0.9 eV too low.", "At a charge of −1, but for the move of the conduction-band bottom to HSE06's, electrons are bound hardly more deeply than in the perfect crystal, if at all, and may lie on the host. So that charge isn't counted. Whether a charge more negative than 0 is stable isn't known, since that turns on an energy that this method can't give.", "These numbers aren't settled, and are only for information. With the Fermi level at the valence-band top, the formation energy came out at 5.66 eV at a charge of −1. Counted from the valence-band top, the runs put the level (0/−1) at 4.70 eV.", "F₂ and O₂ are taken as no richer than at 1000 K and 1 bar, and all else is at 0 K. With the Fermi level less than 2.97 eV above the valence-band top its energy is below zero, so it would form until it had pushed the Fermi level back. The supercell's shape and volume were held, and the strain around this F reaches its images, so the formation energies may be too high or too low.", "The remaining notes are on the crystal's structure and ground state.", "The crystal lies 35 meV per atom above another structure of this formula, one from the Materials Project in space group I4_1/a."]}, "run_times": {"this_property": ["Our DFT code, r²SCAN single point (48 atoms, 18 k-points): 12 s on 16 vCPUs (AMD EPYC).", "Our DFT code, r²SCAN single point, 4 runs (96 atoms, 1 k-point): from 79 s to 2.4 min (spin-polarised) on 4 vCPUs (Intel Xeon), summing to 7.2 min.", "Our DFT code, HSE06 single point with band energies (48 atoms, 8 k-points, bands at 1 k-point): 2.3 min on 32 vCPUs (AMD EPYC).", "Our DFT code, r²SCAN single point with band energies (48 atoms, 32 k-points, bands at 4 k-points): 16 s on 16 vCPUs (AMD EPYC).", "Our DFT code, r²SCAN DFPT Γ-point phonons, permittivity and Born charges with their ground state (48 atoms, 18 k-points, further k-points of its own for the field's response): 4.6 min on 16 vCPUs (AMD EPYC).", "pydefect, finite-size charge corrections, 14 runs: 2 to 4 s each on 4 vCPUs, summing to 37 s.", "Its runs, timed or not, include those on the perfect crystal, and any on an element, but not those behind its hull of competing phases."]}}